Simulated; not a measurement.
{"formula": "Ba6OSe3S2", "space_group": "C2/m", "property": "dielectric response", "method": {"name": "r²SCAN perturbation theory for the field, and r²SCAN+rVV10 finite displacements for the vibrations, at 0 K", "program": "dft", "known_error": "In our tests against measurements, in r²SCAN, electronic permittivities of main-group and closed-shell compounds were typically 4% too high (65 crystals)."}, "notes": ["The indices and the reflectance, at normal incidence, hold well below the gap and above the vibrations, and the polarisability is by Clausius and Mossotti's relation. A single permittivity is a mean over directions, and the single index and the reflectance follow from the mean electronic permittivity. The principal indices are listed lowest first, and the birefringence is their spread.", "Tensors have x along a and y in the plane of a and b, and a Born tensor is that of the atom at its site's listed position, with a row for each direction of the field. An element's sites are numbered in the structure's order.", "The listed frequencies are harmonic, at Γ and transverse, with each degenerate set given once, and a negative one is imaginary. Stability away from Γ wasn't calculated.", "The remaining notes are on the crystal's structure and ground state.", "The gap in r²SCAN+rVV10 is typically 20 to 30% too narrow, by our tests."], "caution": "Some of these results are doubtful; see the notes after them.", "values": {"static_permittivity": null, "electronic_permittivity": 4.65, "ionic_permittivity": null, "refractive_index": 2.16, "principal_refractive_indices": [2.156, 2.156, 2.159], "birefringence": 0.003, "reflectance_below_the_gap": 0.134, "electronic_polarisability_Å3_per_formula_unit": 50.7, "static_permittivity_tensor": null, "electronic_permittivity_tensor": [[4.65, 0, 0], [0, 4.65, 0], [0, 0, 4.66]], "born_charges_e": [{"site": "Ba1", "mean": 2.59, "tensor": [[2.53, 0, -0.05], [0, 2.6, 0], [-0.07, 0, 2.63]]}, {"site": "Ba2", "mean": 2.56, "tensor": [[2.57, 0, 0.01], [0, 2.54, 0], [0.04, 0, 2.57]]}, {"site": "Ba3", "mean": 2.59, "tensor": [[2.71, 0, 0.04], [0, 2.53, 0], [0.03, 0, 2.54]]}, {"site": "O", "mean": -2.77, "tensor": [[-2.9, 0, -0.01], [0, -2.69, 0], [0.02, 0, -2.71]]}, {"site": "Se1", "mean": -2.46, "tensor": [[-2.52, 0, -0.04], [0, -2.39, 0], [-0.06, 0, -2.46]]}, {"site": "Se2", "mean": -2.49, "tensor": [[-2.45, 0, 0.06], [0, -2.52, 0], [0.06, 0, -2.49]]}, {"site": "S", "mean": -2.64, "tensor": [[-2.65, 0, -0.03], [0, -2.61, 0], [-0.05, 0, -2.67]]}], "infrared_active_frequencies_cm-1": [-89, 38, 47, 60, 78, 82, 86, 103, 113, 120, 128, 135, 141, 171, 173, 183, 208, 219], "permittivity_that_each_adds": null, "other_optical_frequencies_cm-1": [35, 48, 52, 56, 79, 86, 102, 109, 125, 129, 138, 143, 175, 188, 218], "highest_polar_longitudinal_frequency_cm-1": 265}, "structure": {"cell": {"a": 19.565, "b": 4.5, "c": 9.032, "beta": 103.54}, "sites": [["Ba", "4i", 0.1526, 0, 0.0807], ["Ba", "4i", 0.1689, 0, 0.5812], ["Ba", "4i", 0.4999, 0, 0.7749], ["O", "2a", 0, 0, 0], ["Se", "2c", 0, 0, 0.5], ["Se", "4i", 0.3305, 0, 0.1628], ["S", "4i", 0.3362, 0, 0.6701]], "relaxed_in": "r²SCAN+rVV10", "starting_structure": "a calculated one from the Alexandria database"}, "ground_state": {"method": "r²SCAN+rVV10", "program": "dft", "energy_above_hull_meV_per_atom": 81, "magnetic_order": "none"}, "notes_on_the_results": {"notes": ["The static permittivity is too unsure to count as a result. A vibration at Γ is imaginary, at 89i cm⁻¹, so in r²SCAN+rVV10 the crystal would distort, unless zero-point motion or heat holds it. The ions' response holds only at a minimum. Moving the atoms along the vibration at 89i cm⁻¹ would lower the space group to C2. From the electrons and the real vibrations alone, the static permittivity would be 10.7 along b, and from 29.4 to 30.4 in the plane of a and c, with a mean of 23.5. That leaves out a polar vibration that came out imaginary or at zero, so a real crystal's value may be far higher for a field along that vibration's dipole.", "The lowest optical vibration's kinetic energy is 71% O and 28% Ba, and the highest one's 44% S and 43% O.", "By site, the lowest vibration's kinetic energy is 71% O and 25% Ba3.", "The structure's symmetry forbids piezoelectricity."]}, "run_times": {"this_property": ["r²SCAN+rVV10 finite-difference Γ-point phonons with their ground state (12 atoms, 36 k-points): 1.8 min on 16 vCPUs (Intel Xeon).", "r²SCAN DFPT permittivity and Born charges with their ground state (12 atoms, 36 k-points, further k-points of its own for the field's response): 28 s on 16 vCPUs (AMD EPYC).", "Together these used 36 vCPU-minutes."]}}